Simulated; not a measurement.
{"formula": "CuScHfS4", "space_group": "Imma", "property": "self-trapping of a carrier as a small polaron", "of": {"carrier": "electron"}, "method": {"name": "r²SCAN supercell at one k-point, searched from several distortions in PBEsol, with the carrier's self-interaction avoided by taking its energy from an orbital of the distorted, neutral cell and its forces from a run with a twentieth of it", "program": "VASP 6.6.1, with our DFT code for the permittivities", "known_error": "In 34 cases in oxides and halides, of which only three were free holes, it agreed with measurement on whether a carrier traps itself."}, "notes": ["A starting distortion around a single atom was calculated for Hf, Sc and Cu, and for no other element.", "Only a few of the crystal's bonds and sites were distorted, so a trap elsewhere isn't ruled out.", "The values leave out spin–orbit coupling.", "The remaining notes are on the crystal's structure and ground state.", "r²SCAN puts Cu's and Ag's filled d levels too high, so such a compound's gap is typically 0.6 to 1.1 eV too narrow, and can close."], "structure": {"cell": {"a": 7.343, "b": 7.343, "c": 10.401}, "sites": [["Cu", "4e", 0, 0.25, 0.6202], ["Sc", "4a", 0, 0, 0], ["Hf", "4c", 0.25, 0.25, 0.25], ["S", "8h", 0, 0.0076, 0.2493], ["S", "8i", 0.2442, 0.25, 0.0066]], "relaxed_in": "r²SCAN", "starting_structure": "a calculated one from the Alexandria database"}, "values": {"trapping_energy_eV": 0.0}, "ground_state": {"method": "r²SCAN", "program": "our DFT code", "energy_above_hull_meV_per_atom": 0, "magnetic_order": "none"}, "notes_on_the_results": {"notes": ["The supercell has 56 atoms, and its images lie 10.4 Å apart. In that cell, at one mean-value k-point, away from Γ, VASP relaxed four starting distortions with PBEsol, in which none bound the electron, and then the likeliest of them with r²SCAN. In r²SCAN, at that k-point, the undistorted cell's lowest empty orbital is 45% on Hf, 23% on Sc, 20% on Cu and 12% on S, counting only what lies within spheres about the atoms, which would miss much of it if it is s-like.", "No self-trapped electron was found. From the likeliest starting structure it spread too far to count as localised in both functionals, even when the forces that it exerts on the atoms were artificially increased. So the trapping energy is given as 0. A large polaron, wider than the cell, isn't ruled out."]}, "run_times": {"this_property": ["Our DFT code, r²SCAN single point (14 atoms, 3×3×3 k-mesh): 8 s on 4 vCPUs (Intel Xeon).", "Our DFT code, r²SCAN DFPT permittivity and Born charges with their ground state (14 atoms, 3×3×3 k-mesh): 2.5 min on 16 vCPUs (Intel Xeon).", "Our DFT code, r²SCAN DFPT Γ-point phonons with their ground state (14 atoms, 3×3×3 k-mesh): 11 min on 16 vCPUs (Intel Xeon)."]}}